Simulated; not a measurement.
{"formula": "Ba4Hf3S10", "space_group": "I4/mmm", "property": "Bader charges", "method": {"name": "r²SCAN+rVV10, with Bader's analysis of the density", "program": "our DFT code", "known_error": "In our tests on over 100 crystals, our DFT code's and VASP's mean charges of an element differed by 0.01 e in the median, and by about 0.3 e at most, in perchlorates, where our DFT code's match a calculation with all the electrons."}, "notes": ["Sites are numbered by element in the order of the structure's list, and are given only where an element's atoms differ by 0.05 e or more.", "A Bader charge is not an oxidation state: in a salt it's usually smaller, and in an alloy it also counts how the atoms share the space.", "Our own script averages the atoms' charges, and gives any maximum of the density on a bond between two like atoms of a non-metal or metalloid to those atoms.", "The values leave out spin–orbit coupling."], "caution": "The crystal's structure or ground state is in some doubt; see the notes after the results.", "values": {"mean_charges_e": {"Ba": 1.54, "Hf": 2.25, "S": -1.29}, "charges_of_unlike_sites_e": {"S1": -1.28, "S2": -1.28, "S3": -1.34, "S4": -1.28}, "mean_basin_volumes_Å3": {"Ba": 27.4, "Hf": 11.7, "S": 29.2}}, "structure": {"cell": {"a": 4.962, "c": 35.46}, "sites": [["Ba", "4e", 0, 0, 0.2999], ["Ba", "4e", 0, 0, 0.4322], ["Hf", "2a", 0, 0, 0], ["Hf", "4e", 0, 0, 0.1425], ["S", "4c", 0, 0.5, 0], ["S", "4e", 0, 0, 0.0703], ["S", "4e", 0, 0, 0.2125], ["S", "8g", 0, 0.5, 0.1389]], "relaxed_in": "r²SCAN+rVV10", "starting_structure": "a calculated one from the Materials Project"}, "ground_state": {"method": "r²SCAN+rVV10", "program": "our DFT code", "energy_above_hull_meV_per_atom": 10, "magnetic_order": "none"}, "notes_on_the_results": {"notes": ["The remaining notes are on the crystal's structure and ground state.", "At its size, the gap in r²SCAN+rVV10 is typically 20 to 40% too narrow, by our tests, and can be under half the real one."]}, "run_times": {"this_property": ["Our DFT code, r²SCAN+rVV10 single point with Bader charges (17 atoms, 128 k-points): 51 s on 4 vCPUs (AMD EPYC)."]}}